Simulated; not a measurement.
{"formula": "YNiIr2Si2", "space_group": "Imma", "property": "optical response and colour of a metal", "method": {"name": "r²SCAN", "program": "dft", "known_error": "In our tests on 21 metals, its reflectance near 633 nm missed the measured one by 4 percentage points in the median, but by 19 to 28 in copper, TiN and AuAl₂, and in an earlier test by 38 in VN."}, "notes": ["The spectrum is that of independent particles, without local fields or spin–orbit coupling. The free electrons' damping isn't calculated, but taken as 0.1 eV. The transitions between bands are smeared by 0.1 eV, and their lifetimes, which would smooth peaks and dips, are left out.", "A reflectance is a flat surface's at normal incidence, and the colour is that of its mirror reflection in daylight. They and ε are means over polarisations. The film is free-standing and has that mean ε, and the sunlight is AM1.5G. The sphere is far smaller than the wavelength, and a value for a range is a mean over photon energy.", "The lowest plasmon is taken as the first energy at which ε₁ rises through zero with an ε₂ under 2, or under 5 if that zero is sharp. The strongest peak of energy loss can lie far higher. Over 8 eV ε₁ often grazes zero, so the plasmon can be many eV wide, and another zero could have counted. Its energy hasn't been tested against measurement."], "values": {"unscreened_plasma_energy_of_free_electrons_eV": 2.92, "least_unscreened_plasma_energy_over_polarisations_eV": 2.75, "polarisation_of_plasmon_and_onset": "along a", "lowest_plasmon_eV": 19.64, "interband_onset_eV": null, "reflectance_percent": {"450 nm": 46, "550 nm": 47, "633 nm": 53, "650 nm": 53}, "permittivity_at_633_nm": {"ε1": 1.1, "ε2": 18}, "interband_ε2": {"0.5 eV": 32, "0.75 eV": 37, "1 eV": 32, "1.25 eV": 22, "1.5 eV": 20, "2 eV": 17, "3 eV": 12, "5 eV": 9.3}, "colour_CIELAB": {"L*": 75, "a*": 3, "b*": 3, "C*": 5}, "sunlight_absorbed_by_an_opaque_piece_percent": 49, "daylight_through_a_10_nm_film_percent": 28, "width_of_hyperbolic_range_eV": 0.0, "absorption_of_a_small_sphere_in_water_um2_per_um3": {"400 to 700 nm": 14, "700 to 1350 nm": 5.2}, "mean_interband_ε2_from_800_to_2500_nm": 29}, "structure": {"cell": {"a": 7.171, "b": 9.066, "c": 5.584}, "sites": [["Y", "4e", 0, 0.25, 0.7213], ["Ni", "4c", 0.25, 0.25, 0.25], ["Ir", "8f", 0.2805, 0, 0], ["Si", "8h", 0, 0.0881, 0.2001]], "relaxed_in": "r²SCAN", "starting_structure": "a calculated one, made by putting other elements into a structure from the Materials Project or the Crystallography Open Database and relaxing it with the learned potential PET-OMat"}, "ground_state": {"method": "r²SCAN", "program": "dft", "energy_above_hull_meV_per_atom": 24, "magnetic_order": "none"}, "notes_on_the_results": {"notes": ["The free electrons' plasma energy is 2.92 eV (3.1 along a, 2.9 along b and 2.7 along c). The plasmon is given for light polarised along a, where the crystal conducts best. That polarisation's ε₁ first rises through zero at 0.42 eV, but with an ε₂ of 75 that is too damped to count as a plasmon. The lowest zero that is sharp, or has little loss, is the plasmon at 19.64 eV.", "Up to 8 eV, the mean ε₂ of the transitions between bands has a local peak of 38 at 0.8 eV. For light polarised along a, the ε₂ of the transitions between bands is already over 1 at 0.3 eV, the lowest energy that is looked at, so no onset is given. A clear window, in which it stays under 1 just above the plasmon, is looked for only where the plasmon lies under 5 eV.", "At 633 nm, by axis, ε is −1.2 + 24i along a, −6.2 + 19i along b and 11 + 12i along c. Depending on the polarisation, it reflects 57% along a, 60% along b and 40% along c, a contrast of 20 points.", "The absorption of a small sphere of it in water has no strong, clear peak between 0.5 and 5 eV, but rises to 40 μm² per μm³ by 5 eV. The sphere's plasmon needs ε₁ near −3.5 and a small ε₂.", "From 5.39 eV to 6.69 eV, ε₁ is negative for one polarisation and positive for another, and that is the widest of several such stretches. But to count as hyperbolic it has to be larger in size than ε₂ in both, and no such range is 0.05 eV wide. Within that stretch it comes nearest at 6.36 eV, where ε is −0.78 + 8.1i along a, 2.5 + 7.8i along b and 2.9 + 9.3i along c."]}, "run_times": {"this_property": ["r²SCAN single point with independent-particle optics (12 atoms, 384 k-points, 169 bands, k·p interpolation between the k-points): 3.3 min on 4 vCPUs (Intel Xeon 6975P-C)."]}}